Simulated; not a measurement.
{"formula": "YBiV2O8", "space_group": "I-4m2", "property": "Raman spectrum", "method": {"name": "harmonic modes at Γ, from force constants, Born charges and Raman tensors by perturbation theory in r²SCAN, with Placzek's formula for a powder's areas at 532 nm and 300 K, off resonance", "program": "The DFT code, with our own scripts for the modes, their symmetries and their areas", "known_error": "In our tests on 40 insulators, half of 110 measured Raman lines were met within 1.4%, and nine in ten within 7%; the line of largest area was the one that is measured strongest in 8 of 10 crystals (whose spectra we took from memory), and no efficiency was set against a measured one."}, "notes": ["Strongest means of largest area. Widths aren't calculated, and a narrow line may stand taller.", "Only a few kinds of bond are examined in naming a mode's motion, so it may also stretch others.", "The vibrations are calculated without spin–orbit coupling, which can shift them with such heavy atoms.", "Stability away from Γ wasn't calculated."], "caution": "Some of these results are doubtful; see the notes after them.", "structure": {"cell": {"a": 7.219, "c": 6.362}, "sites": [["Y", "2a", 0, 0, 0], ["Bi", "2c", 0, 0.5, 0.25], ["V", "2b", 0, 0, 0.5], ["V", "2d", 0, 0.5, 0.75], ["O", "8i", 0.1795, 0, 0.6749], ["O", "8i", 0.3148, 0, 0.0816]], "relaxed_in": "r²SCAN", "starting_structure": "a calculated one from the Materials Project"}, "values": {"lines_allowed_by_symmetry": 22, "strongest_line_cm-1": 893, "strongest_line_percent_of_area": 36, "strongest_line_efficiency_1e-9_per_cm_per_sr": 730, "total_efficiency_1e-9_per_cm_per_sr": 2000, "lines": [{"frequency_cm-1": 93, "symmetry": "E", "area_percent_of_strongest": 5, "kinetic_energy_and_motion": "Bi 57%"}, {"frequency_cm-1": 95, "symmetry": "B2", "area_percent_of_strongest": 10, "kinetic_energy_and_motion": "Bi 57%, Y 22%"}, {"frequency_cm-1": 136, "symmetry": "E", "area_percent_of_strongest": "<1", "kinetic_energy_and_motion": "O 65%, V 31%; shifts VO₄ groups"}, {"frequency_cm-1": 179, "symmetry": "E", "area_percent_of_strongest": 5, "kinetic_energy_and_motion": "Y 44%, O 39%, V 16%"}, {"frequency_cm-1": 192, "symmetry": "B2", "area_percent_of_strongest": "<1", "kinetic_energy_and_motion": "O 42%, Y 40%, V 16%"}, {"frequency_cm-1": 206, "symmetry": "E", "area_percent_of_strongest": 10, "kinetic_energy_and_motion": "O 85%; turns VO₄ groups"}, {"frequency_cm-1": 236, "symmetry": "B2", "area_percent_of_strongest": 2, "kinetic_energy_and_motion": "O 51%, V 30%, Y 19%; shifts VO₄ groups"}, {"frequency_cm-1": 242, "symmetry": "E", "area_percent_of_strongest": 5, "kinetic_energy_and_motion": "O 69%, Y 17%; stretches Bi–O and Y–O"}, {"frequency_cm-1": 260, "symmetry": "B1", "area_percent_of_strongest": 17, "kinetic_energy_and_motion": "O 100%; bends VO₄ groups"}, {"frequency_cm-1": 293, "symmetry": "E", "area_percent_of_strongest": "<1", "kinetic_energy_and_motion": "O 83%, V 16%; bends VO₄ groups"}, {"frequency_cm-1": 337, "symmetry": "B1", "area_percent_of_strongest": "<1", "kinetic_energy_and_motion": "O 100%; bends VO₄ groups"}, {"frequency_cm-1": 367, "symmetry": "A1", "area_percent_of_strongest": 78, "kinetic_energy_and_motion": "O 100%; bends VO₄ groups"}, {"frequency_cm-1": 374, "symmetry": "E", "area_percent_of_strongest": "<1", "kinetic_energy_and_motion": "O 89%; bends VO₄ groups"}, {"frequency_cm-1": 420, "symmetry": "B2", "area_percent_of_strongest": 3, "kinetic_energy_and_motion": "O 68%, V 30%; bends VO₄ groups"}, {"frequency_cm-1": 438, "symmetry": "A1", "area_percent_of_strongest": 2, "kinetic_energy_and_motion": "O 100%; bends VO₄ groups"}, {"frequency_cm-1": 466, "symmetry": "B2", "area_percent_of_strongest": 1, "kinetic_energy_and_motion": "O 73%, V 26%; bends VO₄ groups"}, {"frequency_cm-1": 761, "symmetry": "E", "area_percent_of_strongest": 2, "kinetic_energy_and_motion": "O 64%, V 36%; stretches V–O antisymmetrically"}, {"frequency_cm-1": 789, "symmetry": "B2", "area_percent_of_strongest": 1, "kinetic_energy_and_motion": "O 60%, V 39%; stretches V–O antisymmetrically"}, {"frequency_cm-1": 806, "symmetry": "E", "area_percent_of_strongest": 6, "kinetic_energy_and_motion": "O 68%, V 32%; stretches V–O antisymmetrically"}, {"frequency_cm-1": 817, "symmetry": "B2", "area_percent_of_strongest": 24, "kinetic_energy_and_motion": "O 66%, V 33%; stretches V–O antisymmetrically"}, {"frequency_cm-1": 877, "symmetry": "A1", "area_percent_of_strongest": 4, "kinetic_energy_and_motion": "O 100%; stretches V–O symmetrically"}, {"frequency_cm-1": 893, "symmetry": "A1", "area_percent_of_strongest": 100, "kinetic_energy_and_motion": "O 100%; stretches V–O symmetrically"}], "optical_modes_by_where_symmetry_allows_them": {"Raman": "4A1 + 2B1", "Raman and infrared": "7B2 + 9E", "neither Raman nor infrared": "2A2"}, "mean_electronic_permittivity": 4.66}, "ground_state": {"method": "r²SCAN", "program": "dft", "energy_above_hull_meV_per_atom": 5, "magnetic_order": "none"}, "notes_on_the_results": {"notes": ["The line at 367 cm⁻¹ is 78% as strong as the strongest, so the calculation's error could make them change places.", "In the vibration at 893 cm⁻¹, with the largest move of an atom taken as 0.1 Å, the first-order changes of length include +0.08 to +0.10 Å for V–O (1.71 Å long), −0.07 to −0.01 Å for Y–O (2.33 to 2.44 Å long, and changing most at 2.33) and −0.09 to −0.01 Å for Bi–O (2.36 to 2.50 Å long, and changing most at 2.36).", "For the three strongest lines, the sites with at least 15% of the kinetic energy are: O1 (61%) and O2 (39%) in the A1 line at 893 cm⁻¹; O2 (65%) and O1 (35%) in the A1 line at 367 cm⁻¹; O1 (59%) and V1 (30%) in the B2 line at 817 cm⁻¹. An element's sites are numbered in the structure's order.", "Polar modes are given at their transverse frequencies, with only the Raman area that is scattered within about 15 cm⁻¹ of those. Their longitudinal and oblique waves scatter at other frequencies, up to 947 cm⁻¹, and are left out of the lines, the total and the shares.", "The remaining notes are on the crystal's structure and ground state.", "Without spin–orbit coupling, a wide gap in r²SCAN of an oxide of Bi is typically within about 10% of the measured edge of absorption."]}, "run_times": {"this_property": ["r²SCAN DFPT Γ-point phonons, permittivity and Born charges with their ground state (12 atoms, 4×4×4 k-mesh, further k-points of its own for the field's response): 25 s on 16 vCPUs (AMD EPYC).", "r²SCAN DFPT Raman tensors and χ⁽²⁾ with their ground state (12 atoms, 3×3×3 k-mesh, 5×5×5 k-mesh for the density and further k-points of its own for the field's response): 8 s on one H100 GPU.", "Together these used 6.7 vCPU-minutes and 8 s of an H100."]}}